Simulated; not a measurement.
{"material": "amorphous Al₅₂Si₄₈ oxide", "family": "amorphous high-κ oxides", "design": {"base": "Al", "second": "Si", "second_percent": 48, "third": null, "third_percent": 0, "fourth": null, "fourth_percent": 0, "nitrogen": 0}, "nominal_atomic_percent": {"Al": 18.98, "O": 63.5, "Si": 17.52}, "method": "One cell of this glass, which learned potentials quenched from the melt and DFT then relaxed. One cell's values scatter about the glass's. Springs kept the hot anions from pairing. So fast a quench leaves more disorder than a real glass has, and the composition may really crystallise or unmix. VASP then calculated the cells in r²SCAN+rVV10 at one k-point, without spin. A cell counts as relaxed if no force is over 0.15 eV/Å. A learned potential proposes how the ions follow a strain or a field, and directions in which it slides are pinned. That can leave one cell's modulus a fifth too high. The moduli are Voigt's averages, an upper bound. Neighbours are counted within 1.32 times the cation's usual distance to its three nearest anions, and their means are over the cations. The mean bond length averages each kind of bond's median. The formation energy is from the elements' crystals and molecules, whose runs had their own cutoff and k-meshes, with no correction. The electrons' responses are plain r²SCAN's. The spectrum is of independent electrons on a finer mesh, with the empty bands raised by HSE06's shift. Tauc's line is fitted where α is 30,000 to 200,000 per cm, and no gap is given where it ends well below the cells' lowest transitions. The index is at 633 nm, from ε∞ in a finite field, with that spectrum's dispersion.", "check_against_measurements": {"summary": "Against measurements on dense films and bulk glasses of oxides and oxynitrides, this method's mean error, and its root-mean-square error in a change, were: density 1% low and 5% (45 cases); Young's modulus 18% low and 21% (29 cases); index 1% high and 3% (34 cases); dielectric constant κ 3% low and 37% (76 cases); Tauc gap 13% low and 23% (31 cases, and 1 with no value). Over amorphous materials of all sorts, they were 1% high and 2% for 50 bond lengths, and 1% high and 13% for 53 coordination numbers. No formation energy or thermal conductivity was compared.", "properties": {"density": {"bar": "met", "least_change_taken_as_resolved": "12%"}, "Young's modulus": {"bar": "missed, with an error in a change of 21% (23% among films), against a bar of 11% and 64% for predicting no change", "least_change_taken_as_resolved": "26%"}, "refractive index": {"bar": "missed, with an error in a change of 4.1% among films, against a bar of 3.5% and 19% for predicting no change", "least_change_taken_as_resolved": "7%"}, "dielectric constant κ": {"bar": "missed, with an error in a change of 37% (45% among films), against a bar of 15% and 90% for predicting no change", "least_change_taken_as_resolved": "57%"}, "Tauc gap": {"bar": "missed, with an error in a change of 23%, against a bar of 9% and 39% for predicting no change", "least_change_taken_as_resolved": "26%"}, "mean bond length": {"bar": "missed, with an error in a change of 2.7% among films, against a bar of 2% and 22% for predicting no change", "least_change_taken_as_resolved": "4%"}, "mean coordination number": {"bar": "missed, with an error in a change of 13% (15% among films), against a bar of 10% and 69% for predicting no change", "least_change_taken_as_resolved": "17%"}}}, "atoms_in_the_cell": {"Al": 18, "O": 61, "Si": 17}, "density_g_per_cm3": 2.792, "youngs_modulus_gpa": 108.343, "mean_coordination": 4.229, "mean_bond_length_angstrom": 1.719, "formation_energy_ev_per_atom": -3.048, "static_dielectric_constant": 6.068, "refractive_index": 1.597, "tauc_gap_ev": 6.151, "bulk_modulus_gpa": 68.936, "shear_modulus_gpa": 43.755, "electronic_dielectric_constant": 2.517, "hse06_gap_between_levels_at_gamma_ev": 5.962, "failures": [], "structure_from_the_learned_potential": {"cubic_cell_side_angstrom": 10.526, "positions_angstrom": {"Al": [[8.586, 10.351, 9.233], [4.543, 8.143, 10.151], [5.662, 6.131, 8.68], [7.676, 1.709, 6.924], [1.537, 7.305, 7.489], [6.641, 3.705, 2.676], [0.108, 0.106, 3.013], [8.862, 6.67, 7.275], [10.31, 2.68, 5.078], [2.225, 2.078, 4.367], [6.574, 5.224, 5.494], [10.303, 7.557, 2.626], [4.988, 5.24, 0.785], [2.966, 4.752, 8.798], [1.928, 2.72, 7.342], [7.349, 0.535, 3.401], [3.137, 0.22, 6.358], [3.976, 4.945, 6.334]], "O": [[7.531, 4.366, 4.125], [2.056, 10.036, 5.236], [10.526, 2.111, 0.789], [1.93, 0.946, 7.517], [1.916, 0.506, 9.965], [9.533, 4.594, 9.807], [6.214, 5.476, 2.194], [0.155, 9.016, 3.768], [7.026, 8.016, 2.107], [1.677, 5.526, 9.991], [5.007, 9.722, 0.012], [9.478, 8.68, 1.578], [5.661, 6.762, 10.454], [5.084, 3.511, 1.579], [0.92, 7.642, 5.932], [4.541, 4.877, 9.516], [9.271, 6.529, 3.57], [1.762, 8.886, 8.217], [4.838, 7.747, 8.364], [2.753, 6.009, 7.542], [5.804, 1.686, 10.304], [1.425, 0.314, 1.925], [3.548, 5.682, 4.825], [7.647, 6.106, 8.574], [10.13, 4.168, 4.259], [9.023, 0.796, 2.538], [0.573, 1.454, 4.053], [10.516, 6.301, 8.088], [3.071, 2.962, 3.207], [2.927, 7.736, 0.086], [3.44, 3.591, 7.451], [7.056, 4.182, 10.305], [4.33, 10.052, 7.317], [3.766, 1.523, 5.245], [6.536, 6.685, 4.529], [8.411, 6.557, 0.51], [7.343, 2.732, 8.269], [2.344, 7.829, 3.788], [7.873, 9.046, 10.11], [6.419, 8.64, 6.512], [9.046, 2.18, 6.056], [4.223, 1.056, 1.763], [6.232, 2.042, 3.715], [5.574, 5.587, 6.97], [0.941, 6.727, 1.674], [4.687, 7.499, 3.069], [6.134, 1.465, 6.205], [1.446, 2.949, 5.723], [2.534, 2.639, 0.696], [6.645, 0.163, 1.871], [4.041, 8.031, 5.724], [3.378, 5.529, 1.426], [8.44, 5.533, 5.994], [7.83, 10.163, 4.858], [1.124, 3.774, 8.475], [10.235, 10.462, 8.827], [8.3, 1.456, 10.309], [5.239, 3.844, 5.311], [8.046, 3.03, 1.813], [8.892, 8.306, 6.742], [7.9, 0.03, 7.566]], "Si": [[1.485, 1.368, 0.726], [1.394, 8.644, 4.798], [6.209, 6.933, 2.985], [4.899, 8.61, 6.966], [8.953, 5.207, 4.39], [3.721, 7.182, 4.336], [2.257, 6.491, 0.835], [7.803, 9.409, 6.308], [1.28, 10.345, 8.664], [3.739, 2.606, 1.81], [8.123, 8.143, 0.904], [5.32, 2.235, 5.112], [8.127, 5.394, 9.997], [5.432, 0.454, 0.86], [0.365, 5.046, 9.119], [7.035, 2.571, 9.801], [9.006, 1.888, 1.273]]}}, "structure_relaxed_by_dft": {"cubic_cell_side_angstrom": 10.487, "positions_angstrom": {"Al": [[8.571, 10.364, 9.182], [4.518, 8.086, 10.099], [5.633, 6.061, 8.656], [7.679, 1.772, 6.918], [1.567, 7.285, 7.489], [6.592, 3.683, 2.694], [10.423, 10.479, 2.87], [8.826, 6.678, 7.259], [10.28, 2.619, 5.011], [2.127, 1.608, 4.334], [6.549, 5.186, 5.484], [10.285, 7.517, 2.675], [4.958, 5.193, 0.802], [2.943, 4.687, 8.75], [1.908, 2.668, 7.271], [7.253, 0.507, 3.349], [3.231, 0.241, 6.398], [3.935, 4.924, 6.269]], "O": [[7.52, 4.324, 4.132], [2.112, 10.22, 5.109], [10.454, 2.091, 0.76], [1.984, 0.902, 7.532], [1.951, 0.51, 9.97], [9.468, 4.581, 9.758], [6.211, 5.449, 2.187], [0.144, 8.975, 3.798], [7.074, 7.995, 2.131], [1.655, 5.478, 9.956], [4.985, 9.685, 10.385], [9.505, 8.727, 1.642], [5.637, 6.712, 10.425], [5.003, 3.485, 1.669], [1.075, 7.781, 5.936], [4.503, 4.819, 9.496], [9.223, 6.5, 3.575], [1.804, 8.833, 8.265], [4.802, 7.664, 8.325], [2.743, 5.964, 7.506], [5.731, 1.725, 10.257], [1.365, 0.279, 1.926], [3.512, 5.753, 4.803], [7.613, 6.134, 8.554], [10.148, 4.172, 4.297], [8.863, 0.772, 2.433], [0.36, 1.321, 3.969], [10.486, 6.288, 8.039], [2.925, 2.688, 3.252], [2.909, 7.686, 0.089], [3.408, 3.559, 7.377], [6.979, 4.232, 10.28], [4.396, 10.015, 7.369], [3.833, 1.465, 5.252], [6.501, 6.651, 4.527], [8.462, 6.592, 0.51], [7.279, 2.808, 8.233], [2.41, 7.963, 3.73], [7.903, 9.063, 10.094], [6.474, 8.565, 6.569], [9.068, 2.252, 6.112], [4.126, 1.001, 1.687], [6.203, 2.023, 3.681], [5.54, 5.525, 6.947], [0.925, 6.698, 1.685], [4.717, 7.519, 3.019], [6.163, 1.525, 6.184], [1.454, 2.682, 5.641], [2.479, 2.67, 0.715], [6.526, 0.117, 1.839], [4.088, 8.12, 5.663], [3.355, 5.498, 1.455], [8.407, 5.525, 5.996], [7.772, 10.109, 4.806], [1.108, 3.742, 8.405], [10.229, 10.441, 8.821], [8.226, 1.487, 10.226], [5.184, 3.853, 5.217], [7.989, 3.067, 1.77], [8.937, 8.308, 6.699], [7.903, 0.072, 7.52]], "Si": [[1.462, 1.368, 0.751], [1.454, 8.751, 4.752], [6.223, 6.907, 2.973], [4.937, 8.574, 6.97], [8.937, 5.172, 4.407], [3.746, 7.237, 4.293], [2.235, 6.443, 0.839], [7.816, 9.394, 6.278], [1.319, 10.299, 8.677], [3.661, 2.553, 1.857], [8.153, 8.17, 0.927], [5.3, 2.234, 5.084], [8.087, 5.424, 9.981], [5.355, 0.442, 0.795], [0.347, 5.011, 9.068], [6.959, 2.616, 9.757], [8.927, 1.909, 1.23]]}}, "run_times": ["melt and quench on the learned potential PET-MAD-S 1.6 (with VASP's single points, to correct its pressure), 6 runs (96 to 104 atoms): 4,679 to 5,391 s each on 4 vCPUs (AMD EPYC).", "r²SCAN+rVV10 relaxation in VASP, 6 runs (96 to 104 atoms): 183 to 563 s each on 16 vCPUs (AMD EPYC).", "r²SCAN response to a field in VASP, 4 runs (96 to 104 atoms): 742 to 1,303 s each on 16 vCPUs (AMD EPYC).", "r²SCAN+rVV10 force constants in VASP, 4 runs (96 to 104 atoms): 412 to 605 s each on 16 vCPUs (AMD EPYC, Intel Xeon).", "r²SCAN+rVV10 elastic constants in VASP, 6 runs (96 to 104 atoms): 475 to 1,056 s each on 16 vCPUs (AMD EPYC, Intel Xeon).", "HSE06 levels in VASP, 4 runs (96 to 104 atoms): 97 to 135 s each on 16 vCPUs (AMD EPYC).", "r²SCAN optical spectrum in VASP, 4 runs (96 to 104 atoms): 302 to 648 s each on 16 vCPUs (AMD EPYC, Intel Xeon).", "r²SCAN response to a field in VASP (again, by damped steps, as the Born charges had missed their sum rule) (104 atoms): 1,266 s on 16 vCPUs (Intel Xeon)."]}